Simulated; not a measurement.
{"formula": "Sm2Ti2O5S2", "space_group": "I4/mmm", "property": "point defect", "of": {"defect": "S on O's site", "site": ["O", "2a", 0, 0, 0]}, "method": {"name": "r²SCAN supercell at one k-point, searched from several starting structures in PBEsol, relaxed in VASP, given its energies by single points in our DFT code, corrected for its size, and set against HSE06's band edges", "program": "VASP 6.6.1 for the supercells' structures, with our DFT code for their energies, our DFT code for the band edges and the permittivity, and pydefect 0.10.1 for the correction", "known_error": "This sort of defect wasn't checked systematically, but donors' levels deeper than 0.1 eV were 0.4 eV from measured ones on average, and anion vacancies' 0.6 eV, and localised holes were up to 0.8 eV too deep; formation energies were 0.5 eV off for Schottky and Frenkel pairs, nearly all in halides, and a like calculation of neutral oxygen vacancies was 0.8 eV off. All those tests but the oxygen vacancies' had VASP's energies for the supercells, and not our DFT code's. The cells weren't relaxed again in our DFT code, which would usually change the energies only slightly."}, "notes": ["Aligned by the mean electrostatic potential, HSE06's valence-band top lies 0.36 eV below r²SCAN's, and its conduction-band bottom 0.46 eV above r²SCAN's, whose gap is 1.15 eV with the supercell's settings. The 4f electrons of Sm are held in the core, so any band edge, level or trapping that they would bring is left out. Unless it is said below, a deep level stays put while those edges move, so its depth changes by that edge's shift.", "The competing phases have Sm only as trivalent, so a real phase with another valence could raise the defect's least cost.", "O₂ is taken as no richer than at 1000 K and 1 bar, and all else is at 0 K.", "The remaining notes are on the crystal's structure and ground state.", "Sm is calculated as trivalent, with its 4f electrons held in the core, so their moment and levels are left out. Its PAW file is pslibrary's, regenerated with an added f projector that was set by agreement with VASP.", "Sm's empty 4f level may really lie below the conduction band, and narrow the gap.", "The gap in r²SCAN is typically 20 to 30% too narrow, by our tests."], "caution": "Some of these results are doubtful; see the notes after them.", "structure": {"cell": {"a": 3.816, "c": 23.136}, "sites": [["Sm", "4e", 0, 0, 0.3344], ["Ti", "4e", 0, 0, 0.0776], ["O", "2a", 0, 0, 0], ["O", "8g", 0, 0.5, 0.0972], ["S", "4e", 0, 0, 0.2038]], "relaxed_in": "r²SCAN", "starting_structure": "a measured one from the Crystallography Open Database"}, "values": {"host_band_gap_eV": 1.98, "stable_charges": [1, 0], "transition_levels": [{"charges": "+1/0", "above_valence_band_eV": 0.08, "below_conduction_band_eV": 1.89, "kind": "hole localised at the defect"}], "formation_energy_with_fermi_level_at_valence_band_top_eV": {"+2": null, "+1": 1.22, "0": 1.3}, "formation_energy_with_fermi_level_in_mid_gap_eV": 1.3, "growth_for_these_energies": {"favours_the_defect": "most", "chemical_potentials_from_elements_at_0_K_eV": {"S": -0.22, "O": -3.04}, "in_equilibrium_with": ["solid Sm₂S₃ from the Materials Project", "solid TiS₂ from the Materials Project"]}, "opposite_growth": {"chemical_potentials_from_elements_at_0_K_eV": {"S": 0.0, "O": -2.41}, "in_equilibrium_with": ["solid Sm₂Ti₂O₇ (structure by analogy)"], "adds_to_formation_energy_eV": 0.41}, "unpaired_electrons": {"+1": 1, "0": 0}}, "ground_state": {"method": "r²SCAN", "program": "our DFT code", "energy_above_hull_meV_per_atom": 0, "magnetic_order_without_4f_moments": "none"}, "notes_on_the_results": {"notes": ["Charges from +2 to −2 were calculated, in a supercell of 99 atoms whose images lie 11.4 Å apart. There, at one mean-value k-point, away from Γ, VASP relaxed 15 defect structures with PBEsol, and then, with r²SCAN, the best at each charge that the defect held. A relaxation stops, often at its first step in the second functional, once it is predicted to gain under 4 meV more in the first or 8 meV in the second, and that gain is counted. One that runs out of steps may have up to 50 meV left. The size correction (after Kumagai and Oba) uses a static permittivity of 24 to 59 by axis. Of two sites it is on the one that is lowest at a charge of 0, by 0.31 eV in PBEsol. Its other charges were started only there, and on another site its levels may differ.", "The formation energies and levels are from single points in our DFT code with r²SCAN, at the same k-point, on the structures that VASP relaxed: the perfect cell's and the defect's at charges of +2 and 0, and also as the trapped hole distorts it. The elements' energies are our DFT code's too, as the chemical potentials are. The structures, the spins and the orbitals that decide which states count are VASP's. So are r²SCAN's own gap and band edges above. Our DFT code holds the 4f electrons of Sm in the core too, with an f projector that was set by agreement with VASP.", "At the level (+1/0) the hole is localised on a single S (one with 2 Ti neighbours). Its energy is taken from the orbital that it empties, in the distorted cell with that orbital filled, since r²SCAN would spread it out, and moves with the valence-band top from r²SCAN to HSE06.", "At a charge of 0, it has 2 Ti at 2.15 Å, where O had 2 Ti at 1.80 Å. At a charge of +1 the defect has the localised hole. 55% of its orbital is on one S. The S's 2 bonds to Ti, of 2.15 Å, lengthen by 0.18 Å. The angle between those two bonds closes from 177° to 133°.", "At a charge of +2 it or the atoms near it can rearrange, but the best such structure that was found didn't come out stable: it has 1 O at 1.70 Å, where O had 2 Ti at 1.80 Å (of which 2 Ti are now 2.37 to 2.57 Å away), and lies 1.3 Å off the site, and one O atom has moved 0.8 Å towards the defect's site.", "These further numbers aren't settled. The distortion that traps the hole costs 0.75 eV, so that its light would peak at 1.14 eV.", "The level (+1/0) lies so near the valence-band top that the charge +1 may not be stable. An electron that might trap itself beside it wasn't sought. Only the nearest neighbours are listed, so longer bonds may be left out.", "With two or more holes, this defect may have a lower structure than the search found, since the atoms around it can then bond or move in more ways than were tried. So the values that this is likeliest to change aren't given, and the others are for the structures that were found."]}, "run_times": {"this_property": ["Our DFT code, r²SCAN single point (11 atoms, 49 k-points): 6 s on 4 vCPUs (AMD EPYC).", "Our DFT code, HSE06 single point with band energies (11 atoms, 147 k-points, bands at 1 k-point): 1.9 min on 16 vCPUs (AMD EPYC).", "Our DFT code, r²SCAN single point with band energies (11 atoms, 144 k-points, bands at 4 k-points): 11 s on 4 vCPUs (AMD EPYC).", "Our DFT code, r²SCAN DFPT Γ-point phonons, permittivity and Born charges with their ground state (11 atoms, 128 k-points, 512-point k-mesh for the field's response in a reduced basis, 1,536-point k-mesh for the sum of the electric susceptibility): 7.8 min on 16 vCPUs (AMD EPYC).", "pydefect, finite-size charge corrections, 15 runs: 2 to 5 s each on 4 vCPUs, summing to 35 s.", "Our DFT code, r²SCAN single point, 4 runs (99 atoms, 1 k-point): from 30 s to 63 s on 16 vCPUs (Intel Xeon), summing to 2.6 min.", "Our DFT code, r²SCAN single point with band energies (11 atoms, 144 k-points, bands at 19 k-points): 5 s on 16 vCPUs (Intel Xeon).", "Its runs, timed or not, include those on the perfect crystal, and any on an element, but not those behind its hull of competing phases."]}}